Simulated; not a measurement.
{"formula": "RbKNpF6", "space_group": "P-31c", "property": "magnetic ground state among collinear orders", "method": {"name": "r²SCAN", "program": "dft", "known_error": "On compounds of Ce, Yb and the actinides in our tests, it told rightly whether a magnet has a net moment or is an antiferromagnet in 29 of 41, and gave moments to 30 of 43 that have no magnetic order."}, "notes": ["The moments are spins alone, and a site's is that within a sphere whose radius is about 0.4 of its atom's shortest bond.", "The values with spin–orbit coupling rest on a further run, with no atom moved and the spins started along c. All the others leave it out. A small change in an actinide's spin doesn't show that the coupling matters little.", "A partly filled 5f shell has several states in r²SCAN, and a calculation can end in one that is up to 0.1 eV per atom above the lowest, with another gap and another ranking of the magnetic orders.", "The moments on neptunium are the spins alone, without the orbital moment, which opposes the spin and is usually as large or larger. The real moments on neptunium, and their order, may be quite different, or they may vanish.", "r²SCAN puts the filled 5f levels of neptunium too high and the empty ones too low, so the real gap may be much wider than r²SCAN's, as it was by 1.5 to 2 eV in our tests of three dioxides."], "caution": "Some of these results are doubtful; see the notes after them.", "values": {"magnetic_order": "antiferromagnetic", "kind_of_order_is_decided_in_this_method": true, "net_moment_μB_per_formula_unit": 0.0, "site_moments_μB": {"Np": [2.57, -2.57]}, "with_spin_orbit": {"sizes_of_spin_moments_μB": {"Np": 2.45}}, "without_it_on_the_same_k_points": {"sizes_of_spin_moments_μB": {"Np": 2.57}}, "list_of_orders_from_another_structure_or_filling": [{"order": "the ground state's order (spins opposed in half of the Np–Np pairs at 6.52 Å and 2/3 at 6.59 Å)", "energy_meV_per_magnetic_atom": -745}, {"order": "spins opposed in 2/3 of the Np–Np pairs at 6.52 Å and 2/3 at 6.59 Å", "energy_meV_per_magnetic_atom": -745}, {"order": "spins opposed in 1/3 of the Np–Np pairs at 6.52 Å and 2/3 at 6.59 Å", "energy_meV_per_magnetic_atom": -541}, {"order": "spins opposed in all of the Np–Np pairs at 6.52 Å and none at 6.59 Å", "energy_meV_per_magnetic_atom": -372}, {"order": "parallel spins", "energy_meV_per_magnetic_atom": 0}]}, "structure": {"cell": {"a": 6.632, "c": 10.381}, "sites": [["Rb", "2b", 0, 0, 0], ["K", "2c", "1/3", "2/3", 0.25], ["Np", "2d", "2/3", "1/3", 0.25], ["F", "12i", 0.0539, 0.3931, 0.6379]], "relaxed_in": "r²SCAN", "starting_structure": "a calculated one from the Alexandria database"}, "ground_state": {"method": "r²SCAN", "program": "dft", "energy_above_hull_meV_per_atom": 67}, "notes_on_the_results": {"notes": ["By their coarse meshes of k-points, the list's energies can be several meV off.", "Spins are opposed in half of the Np–Np pairs at 6.45 Å and in 2/3 at 6.63 Å. With its spins parallel, the net moment is 3.00 μB per formula unit, which counts the spin outside the spheres too.", "This is the lowest state found from nine collinear starts. The list's distances and energies, per Np, are from rougher runs with fewer k-points, on the structure to which parallel spins first relaxed. With the full k-points, this state lies 12.6 meV per Np below parallel spins. The list leaves out further states, from 0.0 up. In the list, the states at −372 and 0 are metals.", "The starting structure's symmetry leaves electrons in a partly filled degenerate level, which this order's lower symmetry splits. Parallel spins weren't found with the same distortion, so the small difference between the two may hold more than a coupling of the spins.", "Spin–orbit coupling, which the search of orders leaves out, splits an f shell's levels by itself, so the real crystal may gain nothing by distorting.", "The list is from before parallel spins gained 739 meV per Np, so its differences hold much of that gain, and aren't couplings of the spins."]}}